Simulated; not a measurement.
{"property": "capture of carriers at a defect's level", "host": "zinc-blende CdTe", "formula": "CdTe", "space_group": "F-43m", "defect": "a vacancy of Cd", "symbol": "v_Cd", "level": "(-1/-2)", "series": ["Capture at the levels of v_Cd in zinc-blende CdTe", "Capture at the (-1/-2) level of v_Cd in zinc-blende CdTe, alone and with a neighbouring defect", "Capture at the (-1/-2) level of defects on a site of Cd in zinc-blende CdTe", "Capture at the (-1/-2) level of a vacancy on a cation's site, in several hosts"], "method": "Every value is calculated by DFT, and not measured, in our plane-wave PAW DFT code. Each is under its method's name: the screened hybrid HSE06; DD-r²SCAN, which is r²SCAN with a share of 1/ε∞ = 0.133 of unscreened exact exchange; the middle-range hybrid HISS; or plain r²SCAN, whose gap is too narrow. The cell has 216 sites, on r²SCAN's lattice, with one mean-value k-point and smooth cutoffs centred on 330 eV (HSE06 and HISS) and 540 eV (DD-r²SCAN and r²SCAN). The defect's runs and the band edges take large frozen cores for Cd and Te. Each charge's start came from a search of many sites, shapes and spins in r²SCAN and HSE06, on an earlier build. HSE06 relaxed those starts. To find two states that a downhill path joins, one charge's structure is then given the other charge and relaxed. Each method relaxed both states at those spins, and followed each along the line through the minima, with closed shells kept unpolarised. Lower electronic states were searched for at both minima's structures, and not at the other points. The points take a looser SCF tolerance than the default, which moved a test's energy by under 0.2 meV. Where the carrier leaves its orbital on the defect, the difference of the two curves is extended as a straight line. Levels have Kumagai and Oba's correction (Phys. Rev. B 89, 195205), and count from that method's own band edges. The ions beyond the cell are added, as a second vibration that a point charge displaces, to the relaxation energies, Huang–Rhys factors, light, barriers and cross-sections. Cross-sections follow Alkauskas, Yan and Van de Walle (Phys. Rev. B 90, 075202), on each method's anharmonic curves. All take HSE06's electron–phonon coupling with the bands within 26 meV of the edge, uncorrected for the cell's charge, and a point charge's Sommerfeld factor at HSE06's harmonic mean mass. That analysis is by our own code. There is no spin–orbit coupling, dispersion term, vibrational entropy or narrowing of the gap by vibrations.", "lab_check": {"result": "This kind missed most of the marks that were set before it was compared with measurements. Only its levels passed. The figures are HSE06's, mostly for Si, Ge and GaN, and no gate oxide or silicon nitride was checked.", "levels": "Passed in HSE06 and DD-r²SCAN, and missed in the other two. 55 of 57 were found, and missed by 0.13 eV on average (10% of the gap), and by up to 0.67. DD-r²SCAN's missed by 0.13, HISS's by 0.18 and r²SCAN's by 0.28. Differences within a host missed by 0.14 eV, which is 90% of their mean size, though those over 0.2 eV had the right sign in 93% of pairs. The only three in oxides (Ga₂O₃ and ZnO) were all about 0.4 eV too shallow (34 to 71% of their depth). HSE06's gaps of GaN and AlN are 8% too narrow, and the other hybrids' 5 to 16% too wide. Oxides' gaps may be further off.", "relaxation_energies": "Missed. 20 were too large by 0.17 eV on average (53% of the measured mean), as an offset and not a factor, and the other hybrids' were larger still. In GaN about 0.07 eV of that comes from how the measured ones are defined. Changes within a host were good to 28%, and those over 0.1 eV had the right sign in 96% of pairs. Ten phonon energies were 37% too low, largely as they leave out the ions beyond the cell.", "light": "Missed. All 16 energies were too low, by 0.45 eV on average (17%; DD-r²SCAN's missed by 12% and HISS's by 11%) and by up to 1.3 in ZnO, though changes over 0.2 eV within a host all had the right sign. Ten widths in GaN were within 11% on average, but their order was unreliable.", "cross_sections": "Missed badly. 30 of 44 got a value. The 16 that release under three times their relaxation energy were off by a median factor of 10, and by up to 10⁵. The other 14 were off by a median factor of about 6,000, and by up to 10¹⁰ or more, nearly all too low, as were all 7 at attractive centres.", "barriers": "Missed. The cross-sections' own had a value for only 11, which missed by 0.02 eV on average, or as much as their size. Of the 16 classical barriers on the curves, 8 were under 0.1 eV, and the rest were 0.12 to 2.3 eV. So a high barrier or a small cross-section here doesn't show that the real capture is slow."}, "known_error": "A random sample, of 69 levels of 25 defects, was repeated in HSE06 in a cell about twice as large, at one k-point. In gaps over 2 eV the levels moved by 0.3% of the gap on average, the relaxation energies by 1.5% of their mean and the barriers by 5% of theirs. In narrower gaps those were 1.3%, 7% and 27%, the last mostly in a few cases. Cross-sections typically moved under twofold, but at worst by over 10⁵ (in Ge). By the later, fuller set of those repeats, about one in nine distances between the minima, and one in seven Huang–Rhys factors, moved by 10% or more. Searching 26 crossings in all coordinates changed their barriers by about 20% of their mean, and lowered 5 by over 0.1 eV. In a small cell, VASP's HSE06 repeated 172 sums of the two relaxation energies to 0.3% of their mean in the wider gaps, and to 0.5% in the narrower. In one more it ended in another electronic state, and was 55% higher. A barrier that rests on an extended curve is rough. Searching 61 defects again, with three times the random moves, found a lower state at 7 of their 183 stable charges (4%).", "definitions": "Q is the mass-weighted distance along the straight line from the higher charge's minimum (x = 0) to the lower's (x = 1). A charge's relaxation energy is its energy at the other's structure above its own minimum. Its phonon energy is from the cell's curvature along Q about that minimum, and its Huang–Rhys factor counts the phonons in its relaxation. A barrier on the curves is the least classical energy at which the two states meet, with the carrier at its band's edge. Tunnelling or a crossing off the line can make a real activation energy far lower, and a repulsive centre's field adds to it. Marcus's is (released − λ)²/4λ, for the mean relaxation energy λ, where the two are within twofold. A capture is inverted if it releases more than the final charge's relaxation energy. Light's energies are vertical ones, between the level and that band's edge. They're given where they lie in the gap and both charges keep the carrier on the defect, and don't show that it glows. A width is at half height, for a Gaussian. It takes one vibration along the line for all those in the cell, and so is narrower than they would give wherever soft and stiff ones both take part. A cross-section is for direct capture by many phonons alone, into one final structure, and is the coefficient over √(3kT/m), with the density-of-states mass. It leaves out capture through excited or hydrogen-like states, other vibrations, Auger capture and light, so a real one can be far larger. The carrier is taken to be in its band, though many oxides trap holes by themselves. A host's atom between the sites, with an empty site beside it, has sometimes just swung aside by about 1 Å, with its bonds whole. A small v is a vacancy.", "notes_with_values_in_HSE06_unless_they_name_another_method": ["Some of these results are doubtful; see the notes after them."], "band_gap_eV": {"HSE06": 1.51, "DD-r²SCAN": 1.8, "HISS": 1.85, "r²SCAN": 1.17}, "level_above_valence_band_eV": {"HSE06": 0.44, "DD-r²SCAN": 0.55, "HISS": 0.58, "r²SCAN": 0.32}, "distance_between_the_minima_u½Å": {"HSE06": 5.85, "DD-r²SCAN": 6.35, "HISS": 7.59, "r²SCAN": 2.49}, "longest_move_of_an_atom_Å": {"HSE06": 0.28, "DD-r²SCAN": 0.32, "HISS": 0.44, "r²SCAN": 0.09}, "part_of_each_relaxation_energy_from_ions_beyond_the_cell_eV": 0.04, "states": [{"charge": -1, "net_spin_μB": 1, "structure_in_HSE06": "A 4-fold site of Cd is empty.", "relaxation_is_a_rough_one_from_an_extended_curve_in": "HSE06, DD-r²SCAN and HISS", "relaxation_energy_eV": {"HSE06": 0.17, "DD-r²SCAN": 0.19, "HISS": 0.26, "r²SCAN": 0.06}, "phonon_energy_meV": {"HSE06": 6, "DD-r²SCAN": 6, "HISS": 7, "r²SCAN": 6}, "Huang_Rhys_factor": {"HSE06": 25.0, "DD-r²SCAN": 28.0, "HISS": 35.0, "r²SCAN": 5.7}}, {"charge": -2, "net_spin_μB": 0, "structure_in_HSE06": "A 4-fold site of Cd is empty.", "relaxation_energy_eV": {"HSE06": 0.27, "DD-r²SCAN": 0.31, "HISS": 0.42, "r²SCAN": 0.08}, "phonon_energy_meV": {"HSE06": 7, "DD-r²SCAN": 7, "HISS": 7, "r²SCAN": 8}, "Huang_Rhys_factor": {"HSE06": 33.0, "DD-r²SCAN": 38.0, "HISS": 53.0, "r²SCAN": 7.8}}], "electron_capture": {"reaction": "v_Cd(-1) + e⁻ → v_Cd(-2)", "centre": "repulsive", "energy_released_eV": {"HSE06": 1.08, "DD-r²SCAN": 1.25, "HISS": 1.26, "r²SCAN": 0.85}, "barrier_rests_on_an_extended_curve_in": "r²SCAN", "barrier_on_the_curves_eV": {"HSE06": 0.38, "DD-r²SCAN": 0.53, "HISS": 0.45, "r²SCAN": "0.7 to 1.4, by where the extension begins"}, "Marcus's_barrier_eV": {"HSE06": 0.84, "DD-r²SCAN": 1.0, "HISS": 0.63, "r²SCAN": 2.08}, "emitted_light_eV": {"HSE06": 0.81, "DD-r²SCAN": 0.94, "HISS": 0.85, "r²SCAN": 0.77}, "its_width_at_0_K_eV": {"HSE06": 0.13, "DD-r²SCAN": 0.14, "HISS": 0.15, "r²SCAN": 0.08}, "absorbed_light_that_frees_the_carrier_eV": {"r²SCAN": 0.92}, "doubts_on_the_cross_section": "In HSE06 the capture releases over three times its relaxation energy, where one vibration gives far too little, and other routes usually take over.", "direct_multiphonon_cross_section_at_300_K_cm²": {"HSE06": 9.9e-23, "DD-r²SCAN": "under 1e-24", "HISS": 9.3e-24}, "in_HSE06": {"coupling_eV_per_u½Å": 0.0021, "coupling_taken_at": "v_Cd(-1)", "Sommerfeld_factor_at_300_K": 0.11, "coefficient_at_300_K_cm³_per_s": 3.7e-15, "cross_section_cm²": {"150 K": "under 1e-24", "450 K": 9.2e-21}, "its_activation_energy_near_300_K_eV": 0.34}}, "hole_capture": {"reaction": "v_Cd(-2) + h⁺ → v_Cd(-1)", "centre": "attractive", "energy_released_eV": {"HSE06": 0.44, "DD-r²SCAN": 0.55, "HISS": 0.58, "r²SCAN": 0.32}, "barrier_rests_on_an_extended_curve_in": "HSE06, DD-r²SCAN, HISS and r²SCAN", "barrier_on_the_curves_eV": {"HSE06": 0.11, "DD-r²SCAN": 0.18, "HISS": 0.15, "r²SCAN": 0.32}, "Marcus's_barrier_eV": {"HSE06": 0.05, "DD-r²SCAN": 0.09, "HISS": 0.04, "r²SCAN": 0.21}, "emitted_light_eV": {"r²SCAN": 0.26}, "its_width_at_0_K_eV": {"r²SCAN": 0.07}, "absorbed_light_that_frees_the_carrier_eV": {"HSE06": 0.7, "DD-r²SCAN": 0.86, "HISS": 1.0, "r²SCAN": 0.4}, "doubts_on_the_cross_section": "A value over 5.4e-14 cm² passes what s-wave scattering allows at 300 K, so it only shows that the capture is very fast.", "direct_multiphonon_cross_section_at_300_K_cm²": {"HSE06": 9e-14, "DD-r²SCAN": 9.3e-15, "HISS": 3.9e-14, "r²SCAN": 2e-16}, "its_range_among_the_hybrids_in_decades": 1.0, "in_HSE06": {"coupling_eV_per_u½Å": 0.014, "coupling_taken_at": "v_Cd(-1)", "Sommerfeld_factor_at_300_K": 14.0, "coefficient_at_300_K_cm³_per_s": 1.2e-06, "cross_section_cm²": {"150 K": 9.2e-15, "450 K": 1.9e-13}, "its_activation_energy_near_300_K_eV": 0.06}}, "agreement_between_methods": {"the_level_lies": {"in the gap's lower half": "HSE06, DD-r²SCAN, HISS and r²SCAN"}, "the_lower_barrier_on_the_curves_is": {"the hole's": "HSE06, DD-r²SCAN and HISS"}, "the_electron's_capture_is": {"inverted": "HSE06, DD-r²SCAN, HISS and r²SCAN"}, "the_hole's_capture_is": {"inverted": "HSE06, DD-r²SCAN, HISS and r²SCAN"}, "range_of_λ_among_the_hybrids_as_percent_of_its_mean": 44}, "atoms_in_HSE06": {"orbital_that_takes_the_carrier": "By Löwdin's projections at x = 0.5 and one k-point, which can make like atoms differ, it has 40% on Te4 (mostly p), 6% on Te3 (mostly p) and 6% on Te2 (mostly p), and 14% on the half of the atoms that is furthest from the defect.", "bonds_and_near_distances_that_change_most_Å_from_-1_to_-2": ["Te4–Te1 4.385 → 4.189", "Te4–Te2 4.382 → 4.199", "Te4–Te3 4.381 → 4.201", "Cd2–Te4 2.864 → 2.774", "Cd1–Te4 2.863 → 2.775", "Cd3–Te4 2.859 → 2.775", "Cd2–Te7 2.823 → 2.879", "Te6–Cd1 2.824 → 2.879", "Cd2–Te5 2.824 → 2.878"], "shortest_distances_between_a_vacancy's_neighbours_Å": ["Te–Te 4.18 → 4.19 (4.64 in the perfect crystal)", "Te–Te 4.18 → 4.19 (4.64 in the perfect crystal)", "Te–Te 4.19 → 4.20 (4.64 in the perfect crystal)", "Te–Te 4.39 → 4.19 (4.64 in the perfect crystal)", "Te–Te 4.38 → 4.20 (4.64 in the perfect crystal)", "Te–Te 4.38 → 4.20 (4.64 in the perfect crystal)"], "columns": "atom | place at x = 0, in Å from the defect's middle | move to x = 1, in Å | moments at x = 0 and 1, in μB | Bader charges likewise", "nearest_atoms": ["Te1 | -1.50 1.45 -1.45 | 0.02 0.03 -0.03 | 0.03 0.00 | -0.56 -0.55", "Te2 | 1.45 1.45 1.51 | 0.03 0.03 -0.03 | 0.04 0.00 | -0.56 -0.55", "Te3 | 1.45 -1.51 -1.45 | 0.04 0.03 -0.04 | 0.04 0.00 | -0.56 -0.55", "Te4 | -1.65 -1.65 1.65 | 0.16 0.17 -0.16 | 0.58 0.00 | -0.38 -0.55", "Cd1 | -3.26 0.09 3.26 | 0.07 -0.19 -0.07 | 0.01 0.00 | 0.62 0.61", "Cd2 | -3.26 -3.26 -0.09 | 0.07 0.07 0.19 | 0.01 0.00 | 0.62 0.61", "Cd3 | 0.08 -3.26 3.26 | -0.18 0.08 -0.08 | 0.01 0.00 | 0.62 0.61", "Te5 | -4.91 -1.61 -1.67 | 0.03 -0.03 0.04 | 0.00 0.00 | -0.63 -0.64", "Te6 | -1.61 1.68 4.91 | -0.03 -0.04 -0.03 | 0.00 0.00 | -0.63 -0.64", "Te7 | -1.61 -4.91 -1.68 | -0.03 0.03 0.04 | 0.00 0.00 | -0.63 -0.64"]}, "curves_in_HSE06": {"columns": "x | Q in u½Å | the cell's energy in eV above its own minimum, of v_Cd(-1) | of v_Cd(-2). Brackets mark a point that the curve leaves out, as one charge's electrons are changing their state there or before it, and a dash one that wasn't obtained.", "points": ["-3.76 | -21.98 | 2.568 | (4.297)", "-2.77 | -16.20 | 1.391 | (2.884)", "-1.89 | -11.07 | 0.623 | 1.794", "-1.07 | -6.23 | 0.180 | 0.952", "0.00 | 0.00 | 0.000 | 0.227", "0.25 | 1.46 | 0.007 | 0.128", "0.50 | 2.93 | 0.026 | 0.056", "0.75 | 4.39 | (0.052) | 0.014", "1.00 | 5.85 | (0.087) | 0.000", "1.78 | 10.42 | (0.239) | 0.137", "2.64 | 15.46 | – | 0.594", "3.54 | 20.69 | – | 1.398", "4.47 | 26.16 | – | 2.603"]}, "host_crystal": {"primitive_cell_Å": ["3.2787 -3.2787 0.0000", "-3.2787 0.0000 -3.2787", "3.2787 3.2787 0.0000"], "supercell_matrix": [[-3, -6, -3], [-3, 0, 3], [-3, 0, -3]], "nearest_image_Å": 19.7, "means_over_directions_in_r²SCAN": {"optical_permittivity": 7.52, "static_permittivity": 10.7, "mean_longitudinal_optical_phonon_meV": 20}, "masses_of_one_band_and_valley_in_HSE06": {"electron": {"density_of_states": 0.097, "harmonic_mean": 0.097}, "hole": {"density_of_states": 0.79, "harmonic_mean": 0.22}}}, "notes_on_the_results": {"notes_with_values_in_HSE06_unless_they_name_another_method": ["v_Cd(-1) is never the lowest charge (a negative U), by at least 0.11 eV: 0 and -2 are equal at 0.54 eV from the valence band's edge."]}, "run_times": ["HSE06 relaxation and search for lower electronic states in our DFT code, 3 runs (215 atoms): 38 to 49 s each on one H100.", "HSE06 in our DFT code: both charges' relaxations, the points of both curves, and the searches for lower electronic states (215 atoms): 458 s on one H100.", "HSE06 relaxation of the perfect supercell, and band edges in the primitive cell, in our DFT code (216 atoms): 21 s on one H100.", "HSE06 electron–phonon couplings with the band edges in our DFT code (215 atoms): 344 s on one H100.", "DD-r²SCAN in our DFT code: both charges' relaxations, the points of both curves, and the searches for lower electronic states (215 atoms): 1,149 s on one H100.", "DD-r²SCAN relaxation of the perfect supercell, and band edges in the primitive cell, in our DFT code (216 atoms): 25 s on one H100.", "HISS in our DFT code: both charges' relaxations, the points of both curves, and the searches for lower electronic states (215 atoms): 500 s on one H100.", "HISS relaxation of the perfect supercell, and band edges in the primitive cell, in our DFT code (216 atoms): 27 s on one H100.", "r²SCAN in our DFT code: both charges' relaxations, the points of both curves, and the searches for lower electronic states (215 atoms): 3,349 s on 32 vCPUs (AMD EPYC).", "r²SCAN relaxation of the perfect supercell, and band edges in the primitive cell, in our DFT code (216 atoms): 107 s on 32 vCPUs (Intel Xeon)."]}